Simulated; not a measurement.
{"formula": "PdGaF6", "space_group": "P-1", "property": "lattice thermal conductivity", "of": {"temperature_K": 300}, "method": {"name": "the phonons' Boltzmann equation with three-phonon, four-phonon and isotope scattering but none by spins, and wave-like tunnelling between branches, on forces from r²SCAN", "program": "The DFT code, phono3py 4.13 and FourPhonon 1.3, with our own scripts for the force constants", "known_error": "In our test of r²SCAN near 300 K on 44 crystals that are bonded in three dimensions, it lay typically 13% above single crystals' measured values and 50% above polycrystals', and one in ten was off by a factor of 2. None of those was a metal or a magnet, or held hydrogen."}, "notes": ["The crystal is taken as perfectly ordered, and any mixing of its elements on one kind of site, as in a solid solution, would usually lower the conductivity, and greatly if their masses differ widely.", "The conductivity is a mean over directions, for the perfect lattice as it is at 0 K, whether or not that survives to this temperature.", "The force constants were fitted to the forces in 86 randomly displaced supercells, with Born charges found by perturbation theory with PBEsol+U, on the crystal as relaxed in that, with a U of 3.5 eV on Pd.", "The forces are those of the antiferromagnetic state that was calculated, at 0 K. Heat that the spins carry is left out, and so is their scattering of phonons. That scattering would lower the lattice's part, above all where the spins are disordered. In our test at 300 K, MnF₂, MnO and MnTe, and NiO and Fe₂O₃ with a U, came out at 0.7 to 1.4 times their measured conductivities, but Cr₂O₃ at 3.4 times.", "The strongest bonds set the cubic forces' share, which says little of a loosely held atom.", "The carriers' medians are weighted by the heat that each mode carries, and that of the free path needn't be the product of the other two. These medians follow whichever modes still carry the heat, so more scattering can raise them.", "Branches are counted from the lowest at each wavevector.", "The phonons' mesh has 1,331 wavevectors, and a listed mode's share of the heat is that of all its equivalent wavevectors together. The modes nearest Γ also stand for the longer waves that the mesh misses, so their shares, and those of the lowest frequencies, depend on the mesh.", "Tunnelling between branches is in the conductivity, and is left out of the shares of the heat and of the medians.", "An element's sites are numbered in the order in which the structure lists them.", "The heat capacity and the diffusivity too are the vibrations' alone.", "Wavevectors q are in the reciprocal axes of the conventional cell.", "The remaining notes are on the crystal's structure and ground state.", "r²SCAN can choose the wrong magnetic order, or give one to a crystal that really has none."], "caution": "The crystal's structure or ground state is in some doubt; see the notes after the results.", "structure": {"cell": {"a": 4.908, "b": 4.927, "c": 5.304, "alpha": 62.81, "beta": 89.69, "gamma": 61.44}, "sites": [["Pd", "1a", 0, 0, 0], ["Ga", "1f", 0.5, 0, 0.5], ["F", "2i", 0.1132, 0.1437, 0.2526], ["F", "2i", 0.2507, 0.1523, 0.7433], ["F", "2i", 0.4198, 0.4571, 0.2697]], "relaxed_in": "r²SCAN", "starting_structure": "a calculated one from the Alexandria database"}, "values": {"conductivity_W_per_m_K": 9.7, "conductivity_by_axis_W_per_m_K": {"a": 9.3, "b": 8.0, "c": 12}, "principal_conductivities_W_per_m_K": [7.6, 9.4, 12], "isotopically_pure_conductivity_W_per_m_K": 9.7, "conductivity_in_100_nm_grains_W_per_m_K": 6.8, "conductivity_by_axis_within_one_100_nm_grain_W_per_m_K": {"a": 6.7, "b": 5.5, "c": 8.3}, "frequency_below_which_heat_is_carried_in_100_nm_grains_cm-1": {"50%": 77, "90%": 174}, "percent_of_heat_by_the_lowest_three_branches_in_100_nm_grains": 83, "lattice_thermal_diffusivity_mm2_per_s": 3.4, "isochoric_heat_capacity_MJ_per_m3_K": 2.85, "heat_carriers": {"median_free_path_nm": 30, "median_speed_km_per_s": 3.2, "median_lifetime_ps": 8.6, "percent_of_heat_capacity_that_carries_half_the_heat": 1.9}, "frequency_below_which_heat_is_carried_cm-1": {"50%": 64, "90%": 144}, "percent_of_heat_by_frequency_cm-1": {"0 to 25": 11, "25 to 50": 26, "50 to 75": 23, "75 to 100": 20, "100 to 125": 8, "125 to 150": 3, "150 to 175": 2, "175 to 200": 2, "200 to 225": 1, "over 225": 4}, "percent_of_heat_by_branch": {"1": 36, "2": 32, "3": 20, "4": 1, "5": 1, "6": 2, "7 to 24": 8}, "modes_that_carry_the_most_heat": [{"branch": 2, "at": "q = (1/11, 0, 0)", "equivalent_wavevectors": 2, "frequency_cm-1": 25, "speed_km_per_s": 4.8, "lifetime_ps": 42, "percent_of_heat": 1.2}, {"branch": 1, "at": "q = (1/11, 1/11, 0)", "equivalent_wavevectors": 2, "frequency_cm-1": 20, "speed_km_per_s": 4.4, "lifetime_ps": 46, "percent_of_heat": 1.2}, {"branch": 3, "at": "q = (1/11, 0, 0)", "equivalent_wavevectors": 2, "frequency_cm-1": 28, "speed_km_per_s": 4.8, "lifetime_ps": 39, "percent_of_heat": 1.2}, {"branch": 3, "at": "q = (0, 0, 1/11)", "equivalent_wavevectors": 2, "frequency_cm-1": 30, "speed_km_per_s": 4.7, "lifetime_ps": 44, "percent_of_heat": 1.2}, {"branch": 3, "at": "q = (0, 1/11, 1/11)", "equivalent_wavevectors": 2, "frequency_cm-1": 29, "speed_km_per_s": 4.8, "lifetime_ps": 38, "percent_of_heat": 1.1}, {"branch": 1, "at": "q = (1/11, 0, 0)", "equivalent_wavevectors": 2, "frequency_cm-1": 23, "speed_km_per_s": 4.6, "lifetime_ps": 40, "percent_of_heat": 1.1}, {"branch": 2, "at": "q = (0, 1/11, 1/11)", "equivalent_wavevectors": 2, "frequency_cm-1": 26, "speed_km_per_s": 4.0, "lifetime_ps": 46, "percent_of_heat": 0.9}, {"branch": 1, "at": "q = (0, 1/11, 1/11)", "equivalent_wavevectors": 2, "frequency_cm-1": 23, "speed_km_per_s": 4.0, "lifetime_ps": 44, "percent_of_heat": 0.9}], "heat_capacity_weighted_anharmonic_linewidth_percent_of_frequency": 2.7, "cubic_forces_at_classical_thermal_displacements_percent_of_harmonic": 19, "four_phonon_percent_of_heat_carrying_phonons_scattering": 8, "tunnelling_percent_of_conductivity": 4}, "ground_state": {"method": "r²SCAN", "program": "dft", "energy_above_hull_meV_per_atom": 53, "magnetic_order": "antiferromagnetic"}, "notes_on_the_results": {"notes": ["The direction of the lowest principal value lies 19° from the normal to a and c.", "The conductivity would be 8% higher without four-phonon scattering, and 1% lower in the relaxation-time approximation.", "Our own correction for the longest sound waves, which phono3py's mesh samples poorly, gives 9% of the conductivity.", "The grains' walls are taken to scatter every phonon. The conductivity in grains includes 0.38 W/(m K) of tunnelling, which was calculated again with the walls' scattering added to the modes' widths. The values by axis within one grain include tunnelling.", "Tunnelling isn't calculated again for the mean values without four-phonon scattering and with one isotope of each element, but is held at 0.37 W/(m K).", "By the fitted force constants, the lowest optical mode at Γ is 143 cm⁻¹, with 100% of its kinetic energy on F (46% on F2 and 43% on F1); and the lowest mode of the waves that double the cell, at q = (0, 1/2, 0), is 63 cm⁻¹, moving the atoms mostly along c, with 42% of its kinetic energy on Pd, 30% on F (16% on F1 and 14% on F2) and 28% on Ga. A mode can be low because its atoms are heavy, so these shares needn't show which atom is held most loosely.", "A separate calculation of its harmonic spectrum, by frozen waves, found no imaginary mode at its own wavevectors.", "The remaining notes are on the crystal's structure and ground state.", "Without a U, the gap in r²SCAN of a compound with moments on an open d shell can be several times too narrow."]}, "run_times": {"this_property": ["Drawing of randomly displaced supercells: 2 s on 4 vCPUs (AMD EPYC).", "r²SCAN single point, 90 runs (spin-polarised): from 14 s (48 atoms, 12 k-points) to 69 s (80 atoms, 18 k-points) on 16 vCPUs (AMD EPYC), summing to 42 min.", "PBEsol+U single point, 4 runs (16 atoms, spin-polarised): from 9 s (32 k-points, light settings) to 12 s (60 k-points) on 4 vCPUs (AMD EPYC), summing to 41 s.", "PBEsol+U single point (16 atoms, 200 k-points, spin-polarised): 11 s on 16 vCPUs (AMD EPYC).", "PBEsol+U search for the lowest filling of the orbitals, 2 runs (16 atoms, 18 k-points, spin-polarised, light settings): 5 s each on 4 vCPUs (AMD EPYC).", "PBEsol+U relaxation (16 atoms, 60 k-points, spin-polarised, 9 steps): 15 s on 16 vCPUs (AMD EPYC).", "PBEsol+U single point with band energies, 2 runs (16 atoms, 200 k-points, spin-polarised): 13 s (bands at 22 k-points) and 27 s (bands at 190 k-points) on 16 vCPUs (AMD EPYC).", "PBEsol+U DFPT permittivity and Born charges with their ground state (16 atoms, 120 k-points, further k-points of its own for the field's response, spin-polarised): 59 s on 16 vCPUs (AMD EPYC).", "phono3py and FourPhonon, phonon Boltzmann transport with three-phonon scattering and randomly sampled four-phonon processes, after a fit of force constants to given forces (8 atoms, 1,331 three-phonon q-points): 6.8 min on 16 vCPUs (Intel Xeon).", "Together these used 14 vCPU-hours."]}}